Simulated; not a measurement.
{"formula": "Ca2Si", "space_group": "Pnma", "property": "point defect", "of": {"defect": "Ca vacancy", "site": ["Ca", "4c", 0.0194, 0.25, 0.1776]}, "method": {"name": "r²SCAN supercell at one k-point, searched from several starting structures in PBEsol, corrected for its size, and set against HSE06's band edges", "program": "VASP 6.6.1, with our DFT code for the band edges and the permittivity, and pydefect 0.10.1 for the correction", "known_error": "This sort of defect wasn't checked systematically, but donors' levels deeper than 0.1 eV were 0.4 eV from measured ones on average, and anion vacancies' 0.6 eV; formation energies were 0.5 eV off for Schottky and Frenkel pairs, nearly all in halides, and a like calculation of neutral oxygen vacancies was 0.8 eV off."}, "notes": ["At a charge of 0 or above, the vacancy's holes can bond the anions around it in many ways. So further starting structures brought those anions together, or moved one towards the empty site. The most promising new structures, if any, were also relaxed in r²SCAN, and count where it finds them clearly lower. A still lower one isn't ruled out.", "Only the nearest neighbours are listed, so longer bonds may be left out."], "caution": "Some of these results are doubtful; see the notes after them.", "structure": {"cell": {"a": 7.619, "b": 4.815, "c": 9.007}, "sites": [["Ca", "4c", 0.0194, 0.25, 0.1776], ["Ca", "4c", 0.1537, 0.25, 0.5751], ["Si", "4c", 0.2534, 0.25, 0.8958]], "relaxed_in": "r²SCAN", "starting_structure": "a calculated one from the Materials Project"}, "values": {"host_band_gap_eV": 0.71, "stable_charges": [0, -1, -2], "transition_levels": [{"charges": "0/-1", "above_valence_band_eV": 0.01, "below_conduction_band_eV": 0.7, "kind": "shallow acceptor"}, {"charges": "-1/-2", "above_valence_band_eV": 0.04, "below_conduction_band_eV": 0.67, "kind": "shallow acceptor"}], "formation_energy_with_fermi_level_at_valence_band_top_eV": {"+2": 2.77, "0": 2.25, "-1": 2.26, "-2": 2.31}, "formation_energy_with_fermi_level_in_mid_gap_eV": 1.6, "growth_for_these_energies": {"favours_the_defect": "most", "chemical_potentials_from_elements_at_0_K_eV": {"Ca": -0.39}, "in_equilibrium_with": ["solid Ca₅Si₃ from the Materials Project"]}, "opposite_growth": {"chemical_potentials_from_elements_at_0_K_eV": {"Ca": 0.0}, "in_equilibrium_with": ["elemental Ca"], "adds_to_formation_energy_eV": 0.39}}, "ground_state": {"method": "r²SCAN", "program": "our DFT code", "energy_above_hull_meV_per_atom": 0, "magnetic_order": "none"}, "notes_on_the_results": {"notes": ["Charges from +2 to −2 were calculated, in a supercell of 48 atoms whose images lie 11.8 Å apart. There, at one mean-value k-point, away from Γ, VASP relaxed 21 defect structures with PBEsol, and then, with r²SCAN, the best at each charge that the defect held. A relaxation stops, often at its first step in the second functional, once it is predicted to gain under 4 meV more in the first or 8 meV in the second, and that gain is counted. One that runs out of steps may have up to 50 meV left. The size correction (after Kumagai and Oba) uses a static permittivity of 23 to 27 by axis, from our DFT code's perturbation theory with r²SCAN. That functional gives this crystal a direct gap of only 0.54 eV, so the permittivity is a rough one, from a coarse k-mesh that avoids the points of high symmetry. Of two sites it is on the one that is lowest at a charge of −2, by 0.03 eV in PBEsol. Its other charges were started only there, and on another site its levels may differ.", "Aligned by the mean electrostatic potential, HSE06's valence-band top lies 0.10 eV below r²SCAN's, and its conduction-band bottom 0.07 eV above r²SCAN's, whose gap is 0.54 eV with the supercell's settings. Unless it is said below, a deep level stays put while those edges move, so its depth changes by that edge's shift.", "The level (0/−1) is shallow: no deeper state of its hole was found by a search that began in PBEsol, and a hydrogen-like model with a calculated band mass of 0.48 free-electron masses binds it by roughly 0.011 eV. The level (−1/−2) is shallow: no deeper state of its hole was found by a search that began in PBEsol, and a hydrogen-like model with a calculated band mass of 0.48 free-electron masses binds it by roughly 0.044 eV. No positive state was found to be stable in the gap (though the crossing (+2/−2) lies only 0.12 eV inside the valence band).", "At a charge of −2, its 5 nearest Si (at first 3.10 to 3.56 Å away) move about 0.25 Å outwards, and its 6 nearest Ca (at first 3.54 to 3.72 Å away) move by up to 0.4 Å inwards.", "At a charge of +2 it or the atoms near it can rearrange, but the best such structure that was found misses being stable by 0.52 eV where it comes nearest: one Si atom nearby moves 4.0 Å, into the empty site, and then has 3 Si at 2.50 to 2.72 Å and 1 Ca at 3.01 Å.", "With the Fermi level at the valence-band top, the formation energy is 2.88 eV at a charge of +1. By these runs that charge is never stable, and in a larger cell the defect may not keep it.", "The remaining notes are on the crystal's structure and ground state.", "At its size, the gap in r²SCAN is typically 20 to 40% too narrow, by our tests, and can be under half the real one."]}, "run_times": {"this_property": ["Our DFT code, r²SCAN single point (12 atoms, 45 k-points): 7 s on 4 vCPUs (AMD EPYC).", "Our DFT code, HSE06 single point with band energies (12 atoms, 54 k-points, bands at 2 k-points): 88 s on 16 vCPUs (AMD EPYC).", "Our DFT code, r²SCAN single point with band energies (12 atoms, 72 k-points, bands at 4 k-points): 14 s on 4 vCPUs (AMD EPYC).", "Our DFT code, r²SCAN DFPT permittivity and Born charges with their ground state (12 atoms, 45 k-points): 2.3 min on 16 vCPUs (AMD EPYC).", "Our DFT code, r²SCAN DFPT Γ-point phonons with their ground state (12 atoms, 45 k-points): 6.8 min on 16 vCPUs (AMD EPYC).", "pydefect, finite-size charge corrections, 18 runs: 2 to 4 s each on 4 vCPUs, summing to 47 s.", "Its runs, timed or not, include those on the perfect crystal, and any on an element, but not those behind its hull of competing phases."]}}